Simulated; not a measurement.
{"formula": "AuAlTe", "space_group": "C2/m", "property": "band gap", "method": {"name": "HSE06, without phonons or spin–orbit coupling, but for the values that name the coupling", "program": "dft", "known_error": "In our tests HSE06 closed several narrow gaps, of up to 0.3 eV, and an optical one of 0.75 eV. A zero can also be false where the real crystal has a lower symmetry."}, "notes": ["The calculation keeps the crystal's symmetry, so it could miss a gap that needs orbitals or charges to order, or atoms to pair."], "structure": {"cell": {"a": 11.19, "b": 4.342, "c": 6.72, "beta": 116.63}, "sites": [["Au", "4i", 0.071, 0, 0.3308], ["Al", "4i", 0.3225, 0, 0.4783], ["Te", "4i", 0.3934, 0, 0.15]], "relaxed_in": "r²SCAN+rVV10", "starting_structure": "a calculated one from the Alexandria database"}, "values": {"band_gap_eV": 0.0, "band_gap_with_spin_orbit_eV": 0.0}, "ground_state": {"method": "r²SCAN+rVV10", "program": "dft", "energy_above_hull_meV_per_atom": 59, "band_gap_eV": 0.0, "band_gap_with_spin_orbit_eV": 0.0, "magnetic_order": "none"}, "notes_on_the_results": {"notes": ["The valence and conduction bands overlap, by at least 0.41 eV.", "When HSE06 is made self-consistent with spin–orbit coupling, any gap is still under 0.05 eV."]}, "run_times": {"this_property": ["HSE06 single point with band energies (6 atoms, 108 k-points, bands at 10 k-points): 92 s on 16 vCPUs (AMD EPYC).", "HSE06+SOC single point with band energies (6 atoms, 108 k-points, bands at 4 k-points): 6.5 min on 16 vCPUs (AMD EPYC).", "Together these used 2.1 vCPU-hours."]}}